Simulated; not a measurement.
{"formula": "Zr11Os4", "space_group": "Fm-3m", "property": "shifts of the vibrations at Γ with pressure", "method": {"name": "harmonic modes at Γ, from force constants by displacements in r²SCAN, in cells with 2% less and more volume, with the shape and atoms relaxed, in the same magnetic order", "program": "The DFT code, with our own scripts for the modes and their slopes", "known_error": "In our only test on a metal, Sb, the slope was nearly twice the measured one, while in 14 insulators without moments, half of 62 measured slopes, all under 10 cm⁻¹ per GPa, were met within 0.4."}, "notes": ["A Grüneisen parameter is −d ln ν/d ln V, and a slope is that times the frequency over the bulk modulus, both at zero pressure and 0 K.", "Under 50 cm⁻¹ neither a Grüneisen parameter nor a slope counts as a value, since a small error in the forces can change them much.", "In our tests, two codes' Grüneisen parameters differed by up to 0.15 for lines above 170 cm⁻¹, and mostly by up to 0.4 for those from 90 to 150, and none under 90 was compared. For a line near 90 cm⁻¹ that pressure softens fast, they were −5.9 and −4.4.", "In our tests on 20 non-magnetic metals in r²SCAN, 1.5 times the k-points along each axis changed the highest line's Grüneisen parameter by 3% or less in 18, and by 10 and 14% in the other two.", "The k-points can move a metal's low modes far: in our tests a denser mesh raised one by half in one metal, and made a large imaginary one real in another.", "The values leave out spin–orbit coupling."], "caution": "Some of these results are doubtful; see the notes after them.", "values": {"highest_mode_slope_cm-1_per_GPa": 1.9, "highest_mode_gruneisen_parameter": 1.13, "least_gruneisen_parameter_of_modes_from_50_cm-1": null, "modes": [{"frequency_cm-1": 44, "symmetry": "T2g", "allowed_in": "Raman", "gruneisen_parameter": null, "slope_cm-1_per_GPa": null, "kinetic_energy_and_motion": "Zr 100%"}, {"frequency_cm-1": 68, "symmetry": "T1g", "allowed_in": "neither Raman nor infrared", "gruneisen_parameter": 3.0, "slope_cm-1_per_GPa": 1.4, "kinetic_energy_and_motion": "Zr 100%"}, {"frequency_cm-1": 70, "symmetry": "T1u", "allowed_in": "infrared", "gruneisen_parameter": 1.6, "slope_cm-1_per_GPa": 0.8, "kinetic_energy_and_motion": "Os 66%, Zr 34%"}, {"frequency_cm-1": 81, "symmetry": "T2u", "allowed_in": "neither Raman nor infrared", "gruneisen_parameter": 1.3, "slope_cm-1_per_GPa": 0.7, "kinetic_energy_and_motion": "Os 67%, Zr 33%"}, {"frequency_cm-1": 90, "symmetry": "T1u", "allowed_in": "infrared", "gruneisen_parameter": 1.6, "slope_cm-1_per_GPa": 1.0, "kinetic_energy_and_motion": "Os 66%, Zr 34%"}, {"frequency_cm-1": 94, "symmetry": "Eu", "allowed_in": "neither Raman nor infrared", "gruneisen_parameter": 1.0, "slope_cm-1_per_GPa": 0.6, "kinetic_energy_and_motion": "Zr 58%, Os 42%"}, {"frequency_cm-1": 94, "symmetry": "T2u", "allowed_in": "neither Raman nor infrared", "gruneisen_parameter": 2.0, "slope_cm-1_per_GPa": 1.3, "kinetic_energy_and_motion": "Os 89%"}, {"frequency_cm-1": 102, "symmetry": "T1u", "allowed_in": "infrared", "gruneisen_parameter": 1.6, "slope_cm-1_per_GPa": 1.1, "kinetic_energy_and_motion": "Os 78%, Zr 22%"}, {"frequency_cm-1": 106, "symmetry": "Eu", "allowed_in": "neither Raman nor infrared", "gruneisen_parameter": 1.9, "slope_cm-1_per_GPa": 1.4, "kinetic_energy_and_motion": "Zr 54%, Os 46%"}, {"frequency_cm-1": 108, "symmetry": "T1g", "allowed_in": "neither Raman nor infrared", "gruneisen_parameter": 1.1, "slope_cm-1_per_GPa": 0.8, "kinetic_energy_and_motion": "Zr 100%"}, {"frequency_cm-1": 113, "symmetry": "T1u", "allowed_in": "infrared", "gruneisen_parameter": 1.3, "slope_cm-1_per_GPa": 1.0, "kinetic_energy_and_motion": "Os 53%, Zr 47%"}, {"frequency_cm-1": 119, "symmetry": "Eg", "allowed_in": "Raman", "gruneisen_parameter": 0.8, "slope_cm-1_per_GPa": 0.7, "kinetic_energy_and_motion": "Zr 100%"}, {"frequency_cm-1": 121, "symmetry": "A1g", "allowed_in": "Raman", "gruneisen_parameter": null, "slope_cm-1_per_GPa": null, "kinetic_energy_and_motion": "Zr 100%"}, {"frequency_cm-1": 124, "symmetry": "T2g", "allowed_in": "Raman", "gruneisen_parameter": 1.8, "slope_cm-1_per_GPa": 1.5, "kinetic_energy_and_motion": "Zr 100%"}, {"frequency_cm-1": 127, "symmetry": "T2u", "allowed_in": "neither Raman nor infrared", "gruneisen_parameter": 1.0, "slope_cm-1_per_GPa": 0.9, "kinetic_energy_and_motion": "Zr 78%, Os 22%"}, {"frequency_cm-1": 127, "symmetry": "A2u", "allowed_in": "neither Raman nor infrared", "gruneisen_parameter": 2.0, "slope_cm-1_per_GPa": 1.8, "kinetic_energy_and_motion": "Os 83%, Zr 17%"}, {"frequency_cm-1": 130, "symmetry": "T1u", "allowed_in": "infrared", "gruneisen_parameter": 1.7, "slope_cm-1_per_GPa": 1.5, "kinetic_energy_and_motion": "Os 89%"}, {"frequency_cm-1": 143, "symmetry": "T1u", "allowed_in": "infrared", "gruneisen_parameter": 2.1, "slope_cm-1_per_GPa": 2.1, "kinetic_energy_and_motion": "Zr 70%, Os 30%"}, {"frequency_cm-1": 159, "symmetry": "T2u", "allowed_in": "neither Raman nor infrared", "gruneisen_parameter": 1.7, "slope_cm-1_per_GPa": 1.9, "kinetic_energy_and_motion": "Zr 82%, Os 18%"}, {"frequency_cm-1": 161, "symmetry": "A2u", "allowed_in": "neither Raman nor infrared", "gruneisen_parameter": 1.1, "slope_cm-1_per_GPa": 1.2, "kinetic_energy_and_motion": "Zr 84%, Os 16%"}, {"frequency_cm-1": 162, "symmetry": "T2g", "allowed_in": "Raman", "gruneisen_parameter": 0.9, "slope_cm-1_per_GPa": 1.1, "kinetic_energy_and_motion": "Zr 100%"}, {"frequency_cm-1": 166, "symmetry": "T2g", "allowed_in": "Raman", "gruneisen_parameter": 1.3, "slope_cm-1_per_GPa": 1.5, "kinetic_energy_and_motion": "Zr 100%"}, {"frequency_cm-1": 174, "symmetry": "A2u", "allowed_in": "neither Raman nor infrared", "gruneisen_parameter": 1.41, "slope_cm-1_per_GPa": 1.7, "kinetic_energy_and_motion": "Zr 98%"}, {"frequency_cm-1": 177, "symmetry": "T1u", "allowed_in": "infrared", "gruneisen_parameter": 1.65, "slope_cm-1_per_GPa": 2.0, "kinetic_energy_and_motion": "Zr 84%, Os 16%"}, {"frequency_cm-1": 179, "symmetry": "T1g", "allowed_in": "neither Raman nor infrared", "gruneisen_parameter": 1.46, "slope_cm-1_per_GPa": 1.8, "kinetic_energy_and_motion": "Zr 100%"}, {"frequency_cm-1": 179, "symmetry": "Eg", "allowed_in": "Raman", "gruneisen_parameter": null, "slope_cm-1_per_GPa": null, "kinetic_energy_and_motion": "Zr 100%"}, {"frequency_cm-1": 182, "symmetry": "T1u", "allowed_in": "infrared", "gruneisen_parameter": 1.26, "slope_cm-1_per_GPa": 1.6, "kinetic_energy_and_motion": "Zr 81%, Os 19%"}, {"frequency_cm-1": 189, "symmetry": "A1g", "allowed_in": "Raman", "gruneisen_parameter": null, "slope_cm-1_per_GPa": null, "kinetic_energy_and_motion": "Zr 100%"}, {"frequency_cm-1": 197, "symmetry": "Eu", "allowed_in": "neither Raman nor infrared", "gruneisen_parameter": 2.0, "slope_cm-1_per_GPa": 2.8, "kinetic_energy_and_motion": "Zr 88%"}, {"frequency_cm-1": 199, "symmetry": "T1u", "allowed_in": "infrared", "gruneisen_parameter": 1.5, "slope_cm-1_per_GPa": 2.1, "kinetic_energy_and_motion": "Zr 73%, Os 27%"}, {"frequency_cm-1": 213, "symmetry": "T2u", "allowed_in": "neither Raman nor infrared", "gruneisen_parameter": 1.63, "slope_cm-1_per_GPa": 2.4, "kinetic_energy_and_motion": "Zr 96%"}, {"frequency_cm-1": 214, "symmetry": "Eg", "allowed_in": "Raman", "gruneisen_parameter": 1.14, "slope_cm-1_per_GPa": 1.7, "kinetic_energy_and_motion": "Zr 100%"}, {"frequency_cm-1": 216, "symmetry": "T2g", "allowed_in": "Raman", "gruneisen_parameter": 1.64, "slope_cm-1_per_GPa": 2.5, "kinetic_energy_and_motion": "Zr 100%"}, {"frequency_cm-1": 226, "symmetry": "T1u", "allowed_in": "infrared", "gruneisen_parameter": 1.76, "slope_cm-1_per_GPa": 2.8, "kinetic_energy_and_motion": "Zr 89%"}, {"frequency_cm-1": 233, "symmetry": "A1g", "allowed_in": "Raman", "gruneisen_parameter": 1.13, "slope_cm-1_per_GPa": 1.9, "kinetic_energy_and_motion": "Zr 100%"}], "bulk_modulus_GPa": 143}, "structure": {"cell": {"a": 13.474}, "sites": [["Zr", "24e", 0.2, 0, 0], ["Zr", "32f", 0.163, 0.163, 0.163], ["Zr", "32f", 0.3833, 0.3833, 0.3833], ["Os", "4a", 0, 0, 0], ["Os", "4b", 0.5, 0.5, 0.5], ["Os", "24d", 0, 0.25, 0.25]], "relaxed_in": "r²SCAN", "starting_structure": "a calculated one from the Materials Project"}, "ground_state": {"method": "r²SCAN", "program": "dft", "energy_above_hull_meV_per_atom": 6, "magnetic_order": "ferrimagnetic", "kind_of_order_is_decided_in_this_method": false}, "notes_on_the_results": {"notes": ["The moments nearly vanish within this range of volume, which may be part of what moves the lines.", "The lines at 121, 179 and 189 cm⁻¹ move too unevenly on the two sides to have a single slope. Squeezing and stretching give Grüneisen parameters of 5.52 and 2.05 at 121 cm⁻¹; 2.80 and 1.67 at 179 cm⁻¹; 3.78 and 1.08 at 189 cm⁻¹. Any other figure for such a line is the mean of the two sides', and counts as no value.", "If it's really a metal, free electrons largely hide the infrared lines.", "A separate calculation of its harmonic spectrum, by frozen waves, found no imaginary mode at its own wavevectors.", "The remaining notes are on the crystal's structure and ground state.", "The magnetic order is undecided, since the lowest states are too close to rank with confidence. DFT often gives a metal weak moments that the real one lacks, so this one's may not be real."]}, "run_times": {"this_property": ["r²SCAN relaxation in a fixed cell, 4 runs (30 atoms, 6×6×6 k-mesh, spin-polarised, 3 steps): 1.8 to 3.0 min each on 16 vCPUs (AMD EPYC), summing to 9.7 min.", "r²SCAN finite-difference Γ-point phonons with their ground state, 3 runs (30 atoms, 6×6×6 k-mesh): from 14 min to 2.9 h (spin-polarised) on 16 vCPUs (Intel Xeon), summing to 4.3 h.", "Together these used 71 vCPU-hours."]}}